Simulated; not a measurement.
{"formula": "Sr6Ru3O14", "space_group": "P3", "property": "orbital make-up of the electronic states", "method": {"name": "r²SCAN, with Löwdin's projections of the states", "program": "our DFT code", "known_error": "In our tests on 61 crystals, our DFT code and VASP agreed within 0.05 eV on a centre and 1 point on a share nine times in ten, but another choice of orbitals often changes a share by 10 to 60% of itself, and typically moves a centre by 0.1 eV, or by 0.3 for an early metal's d and 0.7 for a metal's p."}, "notes": ["Our DFT code projects the states on free atoms' orbitals, made orthogonal by Löwdin's method, and our own script averages over energy, so counts and shares are approximate.", "A shell's centre is the mean energy of the middle 80% of its filled states, over all its element's atoms, and its marks are the means around their 10% and 90% points. Its count includes its share of the bonds, so a formally empty shell has one too.", "What a shell has below the lowest energy that is counted, as in the 2s bands of N, O and F, is left out, so its count can be short.", "Energies are from the valence-band top, and states are counted down to −12 eV. A shell may have gaps between its marks, so its centre is a mean and needn't be a level. Weight in a distant band can pull a mark far out, and the centre too.", "The shares of the highest filled and the lowest empty state are means over any states that are degenerate with them. Those within 0.3 eV can differ, since a flatter band nearby can outweigh that state.", "The rest of the states lies in shells that aren't named, such as most elements' outer s, or in no orbital, as between the atoms. Most metals' empty p shells aren't projected on, so their neighbours' counts and shares take in part of that weight.", "The empty d shell of Sr is projected on for the shares, and not for the counts.", "The d shell of Sr is wide enough to take in part of the neighbours' states, so its weight in the filled states can be too high.", "The remaining notes are on the crystal's structure and ground state.", "r²SCAN can choose the wrong magnetic order, or give one to a crystal that really has none."], "caution": "The crystal's structure or ground state is in some doubt; see the notes after the results.", "structure": {"cell": {"a": 8.83, "c": 5.289}, "sites": [["Sr", "3d", 0.0058, 0.4467, 0], ["Sr", "3d", 0.2982, 0.2111, 0.4626], ["Ru", "1a", 0, 0, 0.0145], ["Ru", "1b", "1/3", "2/3", 0.5598], ["Ru", "1c", "2/3", "1/3", 0.6524], ["O", "1a", 0, 0, 0.6785], ["O", "1b", "1/3", "2/3", 0.224], ["O", "3d", 0.0636, 0.2077, 0.1753], ["O", "3d", 0.2004, 0.743, 0.7002], ["O", "3d", 0.4549, 0.2598, 0.8645], ["O", "3d", 0.5258, 0.1204, 0.4465]], "relaxed_in": "r²SCAN", "starting_structure": "a calculated one from the Alexandria database"}, "values": {"filled_shells": {"Ru 4d": {"electrons_per_atom": 5.6, "centre_eV": -5.35, "lower_mark_eV": -7.5, "upper_mark_eV": -0.7}, "O 2p": {"electrons_per_atom": 5.0, "centre_eV": -3.78, "lower_mark_eV": -6.5, "upper_mark_eV": -1.5}}, "shares_within_0.3_eV_of_the_valence_band_top_percent": {"Ru 4d": 52, "O 2p": 42, "Sr 4d": 3, "the rest": 3}, "shares_within_0.3_eV_of_the_conduction_band_bottom_percent": {"Ru 4d": 50, "O 2p": 45, "Sr 4d": 2, "the rest": 3}, "shares_of_the_highest_filled_state_percent": {"Ru 4d": 52, "O 2p": 43, "Sr 4d": 3, "the rest": 2}, "shares_of_the_lowest_empty_state_percent": {"Ru 4d": 51, "O 2p": 42, "Sr 4d": 3, "the rest": 4}}, "ground_state": {"method": "r²SCAN", "program": "our DFT code", "energy_above_hull_meV_per_atom": 99, "magnetic_order": "ferrimagnetic", "kind_of_order_is_decided_in_this_method": false}, "notes_on_the_results": {"notes": ["The remaining notes are on the crystal's structure and ground state.", "The magnetic order is undecided, since the lowest states are too close to rank with confidence.", "A distortion to a lower symmetry strains the crystal by up to 0.4% and shifts atoms by up to 0.08 Å, which is averaged out in the structure that is given.", "Without a U, the gap in r²SCAN of a compound with moments on an open d shell can be several times too narrow.", "The ground state leaves out spin–orbit coupling, which is strong on Ru, and can change or remove the moments, and with them the order and any gap."]}, "run_times": {"this_property": ["Our DFT code, r²SCAN single point with density of states, 2 runs (46 atoms, 96 k-points, 392-point k-mesh for the density of states, spin-polarised): 24 to 25 min each on 16 vCPUs (AMD EPYC).", "Of these, the runs added for the analysis of the shells (methods run: r²SCAN) used 6.3 vCPU-hours.", "Of these, the runs added for the analysis of the band edges (methods run: r²SCAN) used 6.7 vCPU-hours.", "A calculation may also rest on runs that weren't added for it."]}}